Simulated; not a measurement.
{"formula": "VMo2CoP4", "space_group": "P-3m1", "property": "phonon-limited electrical resistivity", "method": {"name": "An attempt at harmonic phonons and their coupling to the electrons by linear response in r²SCAN, without spin–orbit coupling, and then at the Boltzmann equation, whose result our own script scales to the converged plasma energy", "program": "dft", "known_error": "In our tests it gave 0.35 to 1.6 times the measured resistivities of 37 compounds, and typically 0.85 times."}, "notes": ["The remaining notes are on the crystal's structure and ground state.", "r²SCAN puts the magnetic metals Cr, Fe and Co too low in energy beside many of their compounds, so one that has been made can seem unstable, most of all where that element is among its competing phases.", "r²SCAN can give a metal moments that are too large, or that the real one lacks, and can choose the wrong order."], "caution": "Some of these results are doubtful; see the notes after them.", "structure": {"cell": {"a": 3.259, "c": 11.813}, "sites": [["V", "1a", 0, 0, 0], ["Mo", "2c", 0, 0, 0.2641], ["Co", "1b", 0, 0, 0.5], ["P", "2d", "1/3", "2/3", 0.1287], ["P", "2d", "1/3", "2/3", 0.3965]], "relaxed_in": "r²SCAN", "starting_structure": "a calculated one from the Open Quantum Materials Database"}, "values": {"resistivity_300K_microohm_cm": null}, "ground_state": {"method": "r²SCAN", "program": "dft", "energy_above_hull_meV_per_atom": 14, "magnetic_order": "antiferromagnetic"}, "notes_on_the_results": {"notes": ["No value is given. The ground state has moments, which a run in PBEsol didn't keep, and this calculation is of the crystal without them.", "The run's numbers follow all the same. They may be far off.", "The DFT code relaxed the crystal again in r²SCAN, where its volume is 0.7% smaller. Linear response gave its harmonic phonons and their coupling to the electrons, on a mesh that stands for a supercell 12 Å wide. The electrons' smearing of 0.4 eV, with which the phonons were calculated, can hide a weak charge-density wave. For the sums over the Fermi surface, the phonons and their coupling were interpolated onto a much denser mesh.", "By the Boltzmann equation, phonons give a perfect crystal 40.4 μΩ cm at 300 K, as the inverse of its mean conductivity. It is 47.7 in the plane of a and b, and 31.0 along c.", "Carriers, in r²SCAN: a plasma energy of 3.59 eV, 0.49 states per eV per atom at the Fermi level, and a root mean square speed of 0.37 × 10⁶ m/s. The plasma energy is a root mean square over directions. It is 3.39 in the plane of a and b, and 3.97 along c.", "Scattering: λ = 0.52, and λ_tr = 0.56 with each collision counted by how much it turns the current. Half of λ_tr comes from phonons under 20.8 meV. The lifetime, by Drude's formula, is 9.40 fs.", "In μΩ cm, the resistivity is 1207 λ_tr over the square of the plasma energy in eV, times 0.92 for how fully 300 K excites the phonons, and times 0.83 for the rest: the current favours the states that scatter least, and the bands change within kT of the Fermi level. With only the temperature and the phonons' excitation changed, as in Ziman's formula, it rises by 0.385% per K at 300 K, and falls to 5.47 μΩ cm at 77 K, where that formula errs high. Half of the resistivity at 77 K comes from phonons under 13.0 meV.", "The mean free path, weighted by the current, is 4.50 nm. A square wire 8 nm wide along c, the best of three directions at right angles, would have 38.6 μΩ cm, if its walls scatter every electron diffusely. Wires in other directions may differ: in our two tests on cubic metals, they gave up to 7% more in NiAl, and about twice as much in ReO₃.", "By Drude's formula, the resistivity is scaled from the plasma energy on the Fermi surface's mesh to the converged one. The mean free path isn't scaled, and its change with the mesh isn't given. With an eighth of the points on the mesh for the Fermi surface, the resistivity comes out 3% lower, and changes by up to 4% along single directions, and the wire's differs by 3%. The full mesh's density of states is within 3% of the converged one. The phonons' own mesh wasn't refined. At q = (0, 0, 0.5) and q = (0.5, 0, 0.5) in the reciprocal axes of the cell that is given, where a distortion would double the primitive cell, the phonons are merely interpolated, so an instability there could be missed."]}, "run_times": {"this_property": ["r²SCAN single point, 2 runs (8 atoms): 7 s (98 k-points) and 19 s (972 k-points) on 4 vCPUs (Intel Xeon).", "r²SCAN relaxation (8 atoms, 450 k-points, 5 steps): 8 s on 16 vCPUs (Intel Xeon).", "r²SCAN DFPT electron–phonon coupling with its ground state, Boltzmann resistivity and Eliashberg equations (8 atoms, 432 k-points, 16-point q-mesh, 8,192-point fine k- and q-mesh): 12 min on 60 vCPUs (Intel Xeon).", "Together these used 12 vCPU-hours."]}}